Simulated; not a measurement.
{"formula": "Nb3Pb", "space_group": "Pm-3n", "property": "optical response and colour of a metal", "method": {"name": "r²SCAN", "program": "dft", "known_error": "In our tests on 21 metals, its reflectance near 633 nm missed the measured one by 4 percentage points in the median, but by 19 to 28 in copper, TiN and AuAl₂, and in an earlier test by 38 in VN."}, "notes": ["The spectrum is that of independent particles, without local fields or spin–orbit coupling. The free electrons' damping isn't calculated, but taken as 0.1 eV. The transitions between bands are smeared by 0.1 eV, and their lifetimes, which would smooth peaks and dips, are left out.", "A reflectance is a flat surface's at normal incidence, and the colour is that of its mirror reflection in daylight. They and ε are means over polarisations. The film is free-standing and has that mean ε, and the sunlight is AM1.5G. The sphere is far smaller than the wavelength, and a value for a range is a mean over photon energy.", "These are the figures of the magnetic order that is given, and can change much with that order. The plasma energy and colour can be far off if the moments are false.", "The lowest plasmon is taken as the first energy at which ε₁ rises through zero with an ε₂ under 2, or under 5 if that zero is sharp. The strongest peak of energy loss can lie far higher. Over 8 eV ε₁ often grazes zero, so the plasmon can be many eV wide, and another zero could have counted. Its energy hasn't been tested against measurement."], "caution": "The crystal's structure or ground state is in some doubt; see the notes after the results.", "structure": {"cell": {"a": 5.352}, "sites": [["Nb", "6c", 0.25, 0, 0.5], ["Pb", "2a", 0, 0, 0]], "relaxed_in": "r²SCAN", "starting_structure": "a measured one from the Crystallography Open Database"}, "values": {"unscreened_plasma_energy_of_free_electrons_eV": 3.44, "lowest_plasmon_eV": 19.2, "interband_onset_eV": null, "reflectance_percent": {"450 nm": 55, "550 nm": 54, "633 nm": 59, "650 nm": 59}, "permittivity_at_633_nm": {"ε1": -0.05, "ε2": 27}, "interband_ε2": {"0.5 eV": 78, "0.75 eV": 53, "1 eV": 28, "1.25 eV": 34, "1.5 eV": 34, "2 eV": 26, "3 eV": 20, "5 eV": 9.1}, "plasmonic_quality_−ε1/ε2_at_633_nm": 0.0, "colour_CIELAB": {"L*": 79, "a*": 2, "b*": 1, "C*": 2}, "sunlight_absorbed_by_an_opaque_piece_percent": 41, "daylight_through_a_10_nm_film_percent": 18, "absorption_of_a_small_sphere_in_water_um2_per_um3": {"400 to 700 nm": 11, "700 to 1350 nm": 4.0}, "mean_interband_ε2_from_800_to_2500_nm": 42}, "ground_state": {"method": "r²SCAN", "program": "dft", "energy_above_hull_meV_per_atom": 34, "magnetic_order": "ferromagnetic", "kind_of_order_is_decided_in_this_method": false}, "notes_on_the_results": {"notes": ["The mean ε₁ first rises through zero at 0.98 eV, but with an ε₂ of 29 that is too damped to count as a plasmon. The lowest zero that is sharp, or has little loss, is the plasmon at 19.20 eV.", "Up to 8 eV, the mean ε₂ of the transitions between bands has a local peak of 11 at 6.0 eV. It is already over 1 at 0.3 eV, the lowest energy that is looked at, so no onset is given. A clear window, in which it stays under 1 just above the plasmon, is looked for only where the plasmon lies under 5 eV.", "The absorption of a small sphere of it in water has no strong, clear peak between 0.5 and 5 eV, but rises to 57 μm² per μm³ by 5 eV. The sphere's plasmon needs ε₁ near −3.5 and a small ε₂.", "The remaining notes are on the crystal's structure and ground state.", "DFT often gives a metal weak moments that the real one lacks, so this one's may not be real."]}, "run_times": {"this_property": ["r²SCAN single point with independent-particle optics (8 atoms, 9×9×9 k-mesh, 75 empty bands, spin-polarised): 9.3 min on 4 vCPUs (AMD EPYC)."]}}